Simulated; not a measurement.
{"formula": "Ag(AsF6)F", "space_group": "Imma", "property": "dielectric response", "method": {"name": "r²SCAN finite displacements for the vibrations and the Born charges, by forces and Berry phases, and HSE06 perturbation theory for the electronic permittivity, at 0 K, in its magnetic order", "program": "dft", "known_error": "In our tests of this method on magnetic insulators in which HSE06 gave a value, most of them with a U, the electronic permittivity was typically 5% from the measured one (12 crystals, whose mean errors reached 10%), and the static one typically 7% (15, many measured at room temperature, whose mean errors reached 21%), but no tested crystal had a moment on a 4d or 5d metal."}, "notes": ["Perturbation theory here doesn't take r²SCAN with spin, so the electronic permittivity is HSE06's, on the same structure.", "The indices and the reflectance, at normal incidence, hold well below the gap and above the vibrations, and the polarisability is by Clausius and Mossotti's relation. A single permittivity is a mean over directions, and the single index and the reflectance follow from the mean electronic permittivity. The principal indices are listed lowest first, and the birefringence is their spread.", "Tensors have x along a and y in the plane of a and b, and a Born tensor is that of the atom at its site's listed position, with a row for each direction of the field. An element's sites are numbered in the structure's order.", "The listed frequencies are harmonic, at Γ and transverse, with each degenerate set given once. Stability away from Γ wasn't calculated.", "The remaining notes are on the crystal's structure and ground state.", "r²SCAN can choose the wrong magnetic order, or give one to a crystal that really has none."], "caution": "Some of these results are doubtful; see the notes after them.", "values": {"static_permittivity": null, "electronic_permittivity": 2.36, "ionic_permittivity": null, "refractive_index": 1.54, "principal_refractive_indices": [1.388, 1.431, 1.765], "birefringence": 0.377, "reflectance_below_the_gap": 0.045, "electronic_polarisability_Å3_per_formula_unit": 10.3, "static_permittivity_tensor": null, "electronic_permittivity_tensor": [[3.11, 0, 0], [0, 2.05, 0], [0, 0, 1.93]], "born_charges_e": [{"site": "Ag", "mean": 2.56, "tensor": [[3.82, 0, -0.39], [0, 2.15, 0], [0.2, 0, 1.72]]}, {"site": "As", "mean": 4.07, "tensor": [[4.32, 0, 0], [0, 4.63, 0.01], [0, 1.0, 3.26]]}, {"site": "F1", "mean": -1.26, "tensor": [[-2.93, 0, 0], [0, -0.41, 0], [0, 0, -0.44]]}, {"site": "F2", "mean": -0.79, "tensor": [[-0.66, 0, 0], [0, -0.7, -0.08], [0, -0.13, -1.01]]}, {"site": "F3", "mean": -0.95, "tensor": [[-0.97, -0.5, -0.13], [-0.52, -1.24, -0.19], [-0.2, -0.37, -0.63]]}], "infrared_active_frequencies_cm-1": [25, 41, 59, 115, 131, 149, 165, 195, 219, 234, 237, 276, 328, 373, 375, 381, 389, 396, 529, 623, 625, 630, 744, 749], "permittivity_that_each_adds": null, "other_optical_frequencies_cm-1": [36, 40, 52, 76, 84, 102, 114, 121, 147, 208, 217, 280, 326, 332, 360, 370, 374, 381, 396, 454, 483, 539, 567, 582, 624, 675, 675], "highest_polar_longitudinal_frequency_cm-1": 774}, "structure": {"cell": {"a": 7.554, "b": 11.202, "c": 6.528}, "sites": [["Ag", "4c", 0.25, 0.25, 0.25], ["As", "4a", 0, 0, 0], ["F", "4e", 0, 0.25, 0.3576], ["F", "8h", 0, 0.0011, 0.262], ["F", "16j", 0.1646, 0.1112, 0.9983]], "relaxed_in": "r²SCAN", "starting_structure": "a guess, made by putting other elements into another crystal's structure, and relaxing or resizing it with learned potentials"}, "ground_state": {"method": "r²SCAN", "program": "dft", "energy_above_hull_meV_per_atom": 0, "magnetic_order": "antiferromagnetic"}, "notes_on_the_results": {"notes": ["The static permittivity is too unsure to count as a result. It rests on a polar vibration so soft, at 25 cm⁻¹, that a small error in the forces would change it by more than a fifth. As calculated, the static permittivity would be 5.90 along a, 8.71 along b and 3.02 along c, with a mean of 5.88. The polar vibrations' mean frequency, weighted by what each adds and taken over inverse squares, is only roughly 38 cm⁻¹.", "The lowest optical vibration's kinetic energy is 48% F, 33% As and 18% Ag, and the highest one's 69% F and 31% As.", "Where the gap without exact exchange is narrow or closed, as it is here, HSE06's electronic permittivity can be far off.", "Whether it has a gap depends on its magnetic state, since it is a metal in at least one other that was tried.", "The structure's symmetry forbids piezoelectricity.", "For comparison, the crystal was relaxed again and calculated wholly in PBEsol, with a U of 5 eV on Ag. Its volume there is 6.8% larger. Its gap on the k-mesh is then 1.60 eV. That gives a mean electronic permittivity of 2.60 and no firm static one, with the lowest vibration at 22 cm⁻¹. That relaxation, and any run in PBEsol with phonons or Berry phases, count in this record's times, but not in its values.", "The remaining notes are on the crystal's structure and ground state.", "Without a U, the gap in r²SCAN of a compound with moments on an open d shell can be several times too narrow."]}, "run_times": {"this_property": ["r²SCAN finite-difference Γ-point phonons with their ground state, 2 runs (18 atoms, spin-polarised): 5.2 min (75 k-points) and 18 min (384 k-points) on 16 vCPUs (AMD EPYC).", "r²SCAN single point with Berry-phase polarisation, 18 runs (18 atoms, 6×6×6 k-mesh, spin-polarised): 18 to 76 s each on 16 vCPUs, summing to 13 min.", "HSE06 single point (18 atoms, 32 k-points, spin-polarised): 32 s on 16 vCPUs (AMD EPYC).", "HSE06 DFPT permittivity and Born charges with their ground state (18 atoms, 32 k-points, further k-points of its own for the field's response, spin-polarised): 8.3 min on 32 vCPUs (Intel Xeon).", "PBEsol+U single point, 4 runs (18 atoms, spin-polarised): from 8 s to 11 s (both of those: 16 k-points, light settings) on 4 vCPUs (AMD EPYC), summing to 41 s.", "PBEsol+U single point (18 atoms, 128 k-points, spin-polarised): 13 s on 16 vCPUs (AMD EPYC).", "PBEsol+U search for the lowest filling of the orbitals, 2 runs (18 atoms, spin-polarised, light settings): 9 s (2×2×2 k-mesh) and 11 s (16 k-points) on 4 vCPUs (AMD EPYC).", "PBEsol+U relaxation, 2 runs (18 atoms, spin-polarised): 11 s (45 k-points, 2 steps) and 15 s (32 k-points, 9 steps) on 16 vCPUs (AMD EPYC).", "PBEsol+U single point with band energies, 3 runs (18 atoms, 128 k-points, spin-polarised): from 15 s (bands at 17 k-points) to 23 s (bands at 97 k-points) on 16 vCPUs (AMD EPYC), summing to 58 s.", "PBEsol+U DFPT Γ-point phonons, permittivity and Born charges with their ground state (18 atoms, 48 k-points, further k-points of its own for the field's response, spin-polarised): 89 s on 16 vCPUs (AMD EPYC).", "Together these used 15 vCPU-hours."]}}